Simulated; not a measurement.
{"formula": "GdCo5P3", "space_group": "Pnma", "property": "Bader charges", "method": {"name": "r²SCAN, with Bader's analysis of the density", "program": "our DFT code", "known_error": "In our tests on over 100 crystals, our DFT code's and VASP's mean charges of an element differed by 0.01 e in the median, and by about 0.3 e at most, in perchlorates, where our DFT code's match a calculation with all the electrons."}, "notes": ["Sites are numbered by element in the order of the structure's list, and are given only where an element's atoms differ by 0.05 e or more.", "A Bader charge is not an oxidation state: in a salt it's usually smaller, and in an alloy it also counts how the atoms share the space.", "Our own script averages the atoms' charges, and gives any maximum of the density on a bond between two like atoms of a non-metal or metalloid to those atoms.", "Electrons between the atoms, as in an electride, count as an atom's unless the density has a maximum there.", "The remaining notes are on the crystal's structure and ground state.", "r²SCAN can give a metal moments that are too large, or that the real one lacks, and can choose the wrong order."], "caution": "The crystal's structure or ground state is in some doubt; see the notes after the results.", "structure": {"cell": {"a": 11.686, "b": 3.664, "c": 10.221}, "sites": [["Gd", "4c", 0.202, 0.25, 0.0823], ["Co", "4c", 0.1755, 0.25, 0.7795], ["Co", "4c", 0.1967, 0.25, 0.3828], ["Co", "4c", 0.4331, 0.25, 0.9675], ["Co", "4c", 0.4884, 0.25, 0.5936], ["Co", "4c", 0.4916, 0.25, 0.2118], ["P", "4c", 0.1123, 0.25, 0.5812], ["P", "4c", 0.3674, 0.25, 0.7725], ["P", "4c", 0.3922, 0.25, 0.3963]], "relaxed_in": "r²SCAN", "starting_structure": "a calculated one from the Materials Project"}, "values": {"mean_charges_e": {"Gd": 1.56, "Co": 0.11, "P": -0.71}, "charges_of_unlike_sites_e": {"Co1": 0.08, "Co2": 0.03, "Co3": 0.03, "Co4": 0.03, "Co5": 0.39, "P1": -0.64, "P2": -0.72, "P3": -0.77}, "mean_basin_volumes_Å3": {"Gd": 14.6, "Co": 10.5, "P": 14.1}}, "ground_state": {"method": "r²SCAN", "program": "our DFT code", "energy_above_hull_meV_per_atom": 0, "magnetic_order": "antiferromagnetic", "kind_of_order_is_decided_in_this_method": false}, "notes_on_the_results": {"notes": ["The remaining notes are on the crystal's structure and ground state.", "The magnetic order is undecided, since the lowest states are too close to rank with confidence."]}, "run_times": {"this_property": ["Our DFT code, r²SCAN single point with Bader charges (36 atoms, 216 k-points, spin-polarised): 12 min on 16 vCPUs (Intel Xeon)."]}}